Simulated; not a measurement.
{"material": "amorphous Si₇₁B₂₃Zr₆ oxide", "family": "silicate glasses and oxynitrides", "design": {"base": "Si", "second": "B", "second_percent": 23, "third": "Zr", "third_percent": 6, "fourth": null, "fourth_percent": 0, "nitrogen": 0}, "nominal_atomic_percent": {"B": 7.97, "O": 65.34, "Si": 24.61, "Zr": 2.08}, "method": "One cell of this glass, which learned potentials quenched from the melt and DFT then relaxed. One cell's values scatter about the glass's. Springs kept the hot anions from pairing. So fast a quench leaves more disorder than a real glass has, and the composition may really crystallise or unmix. VASP then calculated the cells in r²SCAN+rVV10 at one k-point, without spin. A cell counts as relaxed if no force is over 0.15 eV/Å. A learned potential proposes how the ions follow a strain or a field, and directions in which it slides are pinned. That can leave one cell's modulus a fifth too high. The moduli are Voigt's averages, an upper bound. Neighbours are counted within 1.32 times the cation's usual distance to its three nearest anions, and their means are over the cations. The mean bond length averages each kind of bond's median. The formation energy is from the elements' crystals and molecules, whose runs had their own cutoff and k-meshes, with no correction. The electrons' responses are plain r²SCAN's. The spectrum is of independent electrons on a finer mesh, with the empty bands raised by HSE06's shift. Tauc's line is fitted where α is 30,000 to 100,000 per cm, and no gap is given where it ends well below the cells' lowest transitions. The index is at 633 nm, from ε∞ in a finite field, with that spectrum's dispersion.", "check_against_measurements": {"summary": "Against measurements on dense films and bulk glasses of oxides and oxynitrides, this method's mean error, and its root-mean-square error in a change, were: density 1% low and 5% (45 cases); Young's modulus 18% low and 21% (29 cases); index 1% high and 3% (34 cases); dielectric constant κ 3% low and 37% (76 cases); Tauc gap 13% low and 23% (31 cases, and 1 with no value). Over amorphous materials of all sorts, they were 1% high and 2% for 50 bond lengths, and 1% high and 13% for 53 coordination numbers. No formation energy or thermal conductivity was compared.", "properties": {"density": {"bar": "met", "least_change_taken_as_resolved": "12%"}, "Young's modulus": {"bar": "missed, with an error in a change of 21% (23% among films), against a bar of 11% and 64% for predicting no change", "least_change_taken_as_resolved": "26%"}, "refractive index": {"bar": "missed, with an error in a change of 4.1% among films, against a bar of 3.5% and 19% for predicting no change", "least_change_taken_as_resolved": "7%"}, "dielectric constant κ": {"bar": "missed, with an error in a change of 37% (45% among films), against a bar of 15% and 90% for predicting no change", "least_change_taken_as_resolved": "57%"}, "Tauc gap": {"bar": "missed, with an error in a change of 23%, against a bar of 9% and 39% for predicting no change", "least_change_taken_as_resolved": "26%"}, "mean bond length": {"bar": "missed, with an error in a change of 2.7% among films, against a bar of 2% and 22% for predicting no change", "least_change_taken_as_resolved": "4%"}, "mean coordination number": {"bar": "missed, with an error in a change of 13% (15% among films), against a bar of 10% and 69% for predicting no change", "least_change_taken_as_resolved": "17%"}}}, "atoms_in_the_cell": {"B": 8, "O": 66, "Si": 25, "Zr": 2}, "density_g_per_cm3": 2.374, "youngs_modulus_gpa": 47.389, "mean_coordination": 3.829, "mean_bond_length_angstrom": 1.608, "formation_energy_ev_per_atom": -2.918, "static_dielectric_constant": 4.299, "refractive_index": 1.51, "tauc_gap_ev": 7.043, "bulk_modulus_gpa": 32.048, "shear_modulus_gpa": 18.902, "electronic_dielectric_constant": 2.252, "hse06_gap_between_levels_at_gamma_ev": 6.638, "failures": [], "structure_from_the_learned_potential": {"cubic_cell_side_angstrom": 11.252, "positions_angstrom": {"B": [[11.16, 6.048, 5.443], [0.316, 1.762, 10.772], [11.117, 10.347, 7.188], [1.446, 3.485, 3.114], [7.199, 7.906, 6.777], [0.262, 10.424, 4.604], [6.215, 4.321, 8.157], [6.69, 6.079, 1.01]], "O": [[0.861, 2.979, 10.428], [3.934, 7.507, 10.794], [2.179, 10.021, 1.974], [10.481, 7.252, 8.72], [2.192, 2.339, 3.13], [10.073, 10.613, 8.023], [4.626, 3.117, 0.366], [3.864, 0.628, 1.067], [6.954, 4.996, 1.531], [10.279, 5.933, 2.383], [3.229, 0.029, 8.082], [10.005, 10.401, 1.975], [5.691, 5.047, 7.114], [4.159, 2.172, 6.921], [7.934, 0.251, 6.206], [9.417, 1.17, 4.195], [9.212, 2.604, 6.448], [11.16, 0.943, 9.743], [0.876, 5.252, 9.065], [6.918, 9.215, 7.017], [2.8, 9.893, 10.732], [10.975, 10.528, 5.836], [6.233, 1.023, 0.052], [1.436, 7.661, 10.072], [8.554, 1.436, 1.204], [2.943, 4.182, 5.853], [3.235, 8.673, 8.467], [4.554, 6.976, 2.179], [1.256, 6.199, 5.516], [0.691, 0.319, 3.895], [6.511, 7.177, 5.832], [3.72, 6.359, 4.667], [9.61, 4.986, 7.758], [1.047, 9.893, 7.707], [3.102, 9.654, 6.027], [8.535, 0.574, 9.911], [4.412, 1.886, 9.438], [5.704, 2.15, 2.434], [9.147, 7.981, 1.051], [3.361, 0.125, 4.089], [7.798, 10.216, 0.577], [7.975, 4.934, 5.827], [0.179, 1.427, 0.81], [5.858, 0.275, 7.857], [4.438, 8.889, 3.968], [10.792, 6.217, 11.122], [10.356, 6.923, 6.114], [4.705, 9.393, 1.159], [8.158, 7.298, 7.551], [2.25, 7.676, 3.118], [1.992, 4.689, 3.45], [8.864, 3.779, 3.064], [5.511, 10.759, 5.41], [1.918, 1.729, 5.667], [0.371, 8.097, 1.517], [7.385, 3.63, 8.039], [10.617, 4.995, 4.754], [7.152, 2.354, 4.849], [1.752, 3.021, 7.902], [3.082, 4.204, 9.816], [0.099, 3.406, 2.813], [6.354, 7.205, 0.459], [0.434, 9.25, 3.954], [5.601, 4.284, 9.376], [5.936, 4.963, 4.336], [10.097, 9.852, 10.618]], "Si": [[3.788, 7.487, 3.521], [6.589, 10.747, 6.623], [2.649, 9.88, 7.557], [5.109, 1.703, 1.019], [1.602, 3.836, 9.297], [0.287, 6.59, 9.737], [3.384, 10.359, 0.926], [8.453, 1.568, 5.403], [4.443, 3.39, 10.047], [2.096, 1.118, 4.184], [7.759, 0.537, 0.107], [4.467, 1.06, 8.071], [9.973, 11.106, 9.574], [2.832, 8.427, 10.012], [9.289, 9.587, 0.771], [2.69, 2.792, 6.613], [4.123, 10.18, 4.882], [1.268, 8.838, 2.613], [10.454, 7.024, 1.219], [8.586, 3.979, 6.996], [10.224, 4.57, 3.246], [9.617, 6.608, 7.524], [2.474, 5.347, 4.866], [6.46, 5.534, 5.744], [4.85, 7.823, 0.828]], "Zr": [[10.153, 1.104, 2.326], [6.866, 3.52, 3.301]]}}, "structure_relaxed_by_dft": {"cubic_cell_side_angstrom": 11.235, "positions_angstrom": {"B": [[11.15, 6.05, 5.436], [0.314, 1.747, 10.747], [11.091, 10.318, 7.175], [1.468, 3.492, 3.097], [7.169, 7.893, 6.764], [0.262, 10.422, 4.593], [6.204, 4.302, 8.143], [6.704, 6.073, 1.017]], "O": [[0.837, 2.971, 10.397], [3.939, 7.488, 10.773], [2.165, 10.009, 1.955], [10.457, 7.257, 8.706], [2.217, 2.345, 3.105], [10.044, 10.563, 8.015], [4.616, 3.128, 0.383], [3.842, 0.636, 1.058], [6.971, 4.993, 1.545], [10.245, 5.907, 2.38], [3.222, 0.016, 8.053], [9.991, 10.404, 1.986], [5.675, 5.031, 7.104], [4.162, 2.174, 6.922], [7.929, 0.243, 6.218], [9.392, 1.145, 4.19], [9.221, 2.6, 6.429], [11.139, 0.915, 9.726], [0.858, 5.25, 9.043], [6.882, 9.199, 7.017], [2.802, 9.871, 10.697], [10.965, 10.531, 5.826], [6.212, 1.033, 0.041], [1.435, 7.645, 10.063], [8.538, 1.451, 1.196], [2.949, 4.183, 5.841], [3.234, 8.64, 8.434], [4.571, 6.963, 2.174], [1.266, 6.203, 5.517], [0.691, 0.337, 3.876], [6.486, 7.162, 5.814], [3.734, 6.37, 4.672], [9.604, 4.989, 7.729], [1.04, 9.862, 7.689], [3.089, 9.639, 5.994], [8.512, 0.555, 9.896], [4.366, 1.878, 9.443], [5.696, 2.123, 2.44], [9.119, 7.971, 1.088], [3.363, 0.128, 4.061], [7.772, 10.209, 0.602], [7.954, 4.918, 5.803], [0.194, 1.414, 0.809], [5.852, 0.278, 7.876], [4.463, 8.889, 3.95], [10.753, 6.215, 11.103], [10.339, 6.928, 6.095], [4.7, 9.384, 1.15], [8.137, 7.284, 7.528], [2.27, 7.674, 3.104], [2.007, 4.698, 3.443], [8.861, 3.731, 3.079], [5.497, 10.769, 5.424], [1.93, 1.737, 5.64], [0.368, 8.07, 1.525], [7.383, 3.623, 8.02], [10.611, 4.987, 4.754], [7.133, 2.345, 4.869], [1.751, 3.022, 7.883], [3.063, 4.204, 9.811], [0.114, 3.403, 2.809], [6.365, 7.193, 0.451], [0.443, 9.245, 3.948], [5.59, 4.252, 9.364], [5.902, 4.941, 4.324], [10.068, 9.817, 10.615]], "Si": [[3.806, 7.485, 3.515], [6.577, 10.736, 6.637], [2.639, 9.848, 7.529], [5.091, 1.701, 1.02], [1.586, 3.836, 9.278], [0.277, 6.587, 9.722], [3.373, 10.344, 0.912], [8.443, 1.556, 5.407], [4.42, 3.385, 10.044], [2.103, 1.125, 4.156], [7.736, 0.542, 0.109], [4.452, 1.055, 8.074], [9.948, 11.064, 9.562], [2.835, 8.402, 9.984], [9.263, 9.577, 0.795], [2.694, 2.794, 6.598], [4.126, 10.174, 4.865], [1.268, 8.824, 2.607], [10.424, 7.009, 1.228], [8.584, 3.973, 6.977], [10.21, 4.55, 3.253], [9.601, 6.613, 7.505], [2.487, 5.357, 4.861], [6.433, 5.52, 5.729], [4.858, 7.812, 0.821]], "Zr": [[10.136, 1.136, 2.322], [6.851, 3.498, 3.311]]}}, "run_times": ["melt and quench on the learned potential PET-MAD-S 1.6 (with VASP's single points, to correct its pressure), 6 runs (98 to 101 atoms): 5,434 to 7,959 s each on 4 vCPUs (AMD EPYC).", "r²SCAN+rVV10 relaxation in VASP, 6 runs (98 to 101 atoms): 257 to 678 s each on 16 vCPUs (AMD EPYC).", "r²SCAN response to a field in VASP, 4 runs (98 to 101 atoms): 942 to 2,380 s each on 16 vCPUs (AMD EPYC, Intel Xeon).", "r²SCAN+rVV10 force constants in VASP, 4 runs (98 to 101 atoms): 467 to 914 s each on 16 vCPUs (AMD EPYC).", "r²SCAN+rVV10 elastic constants in VASP, 6 runs (98 to 101 atoms): 638 to 1,311 s each on 16 vCPUs (AMD EPYC, Intel Xeon).", "HSE06 levels in VASP, 4 runs (98 to 101 atoms): 156 to 249 s each on 16 vCPUs (AMD EPYC).", "r²SCAN optical spectrum in VASP, 4 runs (98 to 101 atoms): 355 to 847 s each on 16 vCPUs (AMD EPYC, Intel Xeon).", "r²SCAN response to a field in VASP (again, by damped steps, as the Born charges had missed their sum rule) (98 atoms): 1,078 s on 16 vCPUs (Intel Xeon)."]}